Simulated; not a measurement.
{"formula": "CeCu3Cr4O12", "space_group": "Im-3", "property": "electric field gradients and quadrupole couplings", "method": {"name": "r²SCAN+U (U = 1 eV on Ce and 1 eV on Cr)", "program": "dft", "known_error": "In our tests on 74 crystals, none a known magnet or with a U, 83 quadrupole couplings lay typically 10% from the measured ones, but small ones can be far off, and in four salts with nearly degenerate d orbitals Fe's Mössbauer splittings were mostly 1.6 to 3 times too large."}, "notes": ["The gradients are for atoms at rest. Vzz is the tensor's principal value of largest size. A coupling is the size of eQVzz/h, for the isotope's tabulated quadrupole moment Q (Stone, IAEA, INDC(NDS)-0833, 2021).", "Spin–orbit coupling is left out, which can move the gradients at and beside Ce. In our tests it moved some heavy elements' by next to nothing, and Bi's in Bi₂Se₃ by over half.", "The remaining notes are on the crystal's structure and ground state.", "r²SCAN binds monovalent Cu in oxides too weakly against divalent Cu and the metal, by about 0.1 eV for each Cu atom in our test against measurement. So it makes Cu₂O unstable against CuO and Cu, though the real one is stable.", "r²SCAN+U can choose the wrong magnetic order, or give one to a crystal that really has none."], "caution": "Some of these results are doubtful; see the notes after them.", "values": {"sites": {"Ce": {"Vzz_1e21_V_per_m2": null}, "Cu": {"Vzz_1e21_V_per_m2": -11.5, "asymmetry": 0.26, "Vzz_axis": "along ⟨100⟩", "isotope": "63Cu", "quadrupole_coupling_size_MHz": 61.0, "highest_NQR_line_MHz": 30.8}, "Cr": {"Vzz_1e21_V_per_m2": -2.4, "asymmetry": 0.12, "isotope": "53Cr", "quadrupole_coupling_size_MHz": 8.7, "highest_NQR_line_MHz": 4.36}, "O": {"Vzz_1e21_V_per_m2": -7.6, "asymmetry": 0.82, "isotope": "17O", "quadrupole_coupling_size_MHz": 4.71, "highest_NQR_line_MHz": 1.28}}}, "structure": {"cell": {"a": 7.302}, "sites": [["Ce", "2a", 0, 0, 0], ["Cu", "6b", 0, 0.5, 0.5], ["Cr", "8c", 0.25, 0.25, 0.25], ["O", "24g", 0, 0.1713, 0.3033]], "relaxed_in": "r²SCAN+U (U = 1 eV on Ce and 1 eV on Cr)", "starting_structure": "a calculated one from the Open Quantum Materials Database"}, "ground_state": {"method": "r²SCAN+U", "program": "dft", "energy_above_hull_meV_per_atom": 1, "magnetic_order": "ferrimagnetic", "kind_of_order_is_decided_in_this_method": false}, "notes_on_the_results": {"notes": ["In 10²¹ V/m², Vzz comes out as −2.24 (asymmetry 0.57) at Ce. That isn't given as a value, since the f shell may be partly filled, and this calculation can't be relied on for which of its orbitals are filled.", "By Löwdin's projections, Cu's d orbitals hold 9.22 electrons, and dxy + dx²−y² − (dxz + dyz)/2 − dz² is −0.65, with z along the axis of Vzz. These counts move charge from anions to cations, so they compare only between sites with like neighbours, and to about 0.03 electron. A positive imbalance makes Vzz more positive, but uneven p orbitals, which aren't counted, often outweigh it.", "At Cr and O, a coarser mesh of k-points may change the gradient by up to a quarter, or by 0.04 × 10²¹ V/m² where it is small.", "The gradients are those of the magnetic state, whose order, uneven filling of the orbitals or slight distortion can give a site a gradient or an asymmetry that the structure's symmetry forbids. Where it makes a site's atoms differ, the largest is given. Vzz runs from −11.5 to −7.8 at Cu, from −2.40 to −1.93 at Cr and from −7.60 to −4.60 at O. An NQR line leaves out the hyperfine field of that order, which would split it.", "Where the asymmetry is near 1, Vzz's sign and axis say little.", "The remaining notes are on the crystal's structure and ground state.", "The magnetic order is undecided, since the lowest states are too close to rank with confidence.", "In its magnetic order, a distortion strains the crystal by up to 0.5% and shifts atoms by up to 0.03 Å, which is averaged out in the structure that is given.", "The electrons with a U may settle in several states, and this is the lowest that a search found in this cell.", "The crystal comes out as a metal with its U, which suits insulators: a U favours moments, and an order of charges or orbitals that would open a gap can be missed."]}, "run_times": {"this_property": ["r²SCAN+U single point with electric field gradients, 2 runs (20 atoms, spin-polarised): 2.2 min (500 k-points) and 3.8 min (10×10×10 k-mesh) on 16 vCPUs (AMD EPYC).", "r²SCAN+U single point (20 atoms, 8×8×8 k-mesh, spin-polarised): 2.5 min on 16 vCPUs (AMD EPYC).", "Together these used 2.3 vCPU-hours."]}}